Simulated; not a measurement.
{"formula": "Ti2CuSi2", "space_group": "C2/m", "property": "optical response and colour of a metal", "method": {"name": "r²SCAN", "program": "dft", "known_error": "In our tests on 21 metals, its reflectance near 633 nm missed the measured one by 4 percentage points in the median, but by 19 to 28 in copper, TiN and AuAl₂, and in an earlier test by 38 in VN."}, "notes": ["The spectrum is that of independent particles, without local fields or spin–orbit coupling. The free electrons' damping isn't calculated, but taken as 0.1 eV. The transitions between bands are smeared by 0.1 eV, and their lifetimes, which would smooth peaks and dips, are left out.", "A reflectance is a flat surface's at normal incidence, and the colour is that of its mirror reflection in daylight. They and ε are means over polarisations. The film is free-standing and has that mean ε, and the sunlight is AM1.5G. The sphere is far smaller than the wavelength, and a value for a range is a mean over photon energy.", "r²SCAN puts the filled d bands of Cu too high, so any transitions from them begin too low, in a true metal by some tenths of an eV.", "The lowest plasmon is taken as the first energy at which ε₁ rises through zero with an ε₂ under 2, or under 5 if that zero is sharp. The strongest peak of energy loss can lie far higher. Over 8 eV ε₁ often grazes zero, so the plasmon can be many eV wide, and another zero could have counted. Its energy hasn't been tested against measurement."], "structure": {"cell": {"a": 9.541, "b": 3.693, "c": 9.046, "beta": 117.41}, "sites": [["Ti", "4i", 0.0102, 0, 0.1772], ["Ti", "4i", 0.1909, 0, 0.6033], ["Cu", "4i", 0.2907, 0, 0.1543], ["Si", "4i", 0.3612, 0, 0.9317], ["Si", "4i", 0.4678, 0, 0.6108]], "relaxed_in": "r²SCAN", "starting_structure": "a calculated one from the Alexandria database"}, "values": {"unscreened_plasma_energy_of_free_electrons_eV": 3.04, "least_unscreened_plasma_energy_over_polarisations_eV": 2.74, "polarisation_of_plasmon_and_onset": "in the direction in which the crystal conducts best", "lowest_plasmon_eV": 18.64, "interband_onset_eV": null, "reflectance_percent": {"450 nm": 46, "550 nm": 48, "633 nm": 50, "650 nm": 50}, "permittivity_at_633_nm": {"ε1": 3.4, "ε2": 19}, "interband_ε2": {"0.5 eV": 37, "0.75 eV": 30, "1 eV": 36, "1.25 eV": 29, "1.5 eV": 22, "2 eV": 18, "3 eV": 14, "5 eV": 11}, "colour_CIELAB": {"L*": 75, "a*": 0, "b*": 3, "C*": 3}, "sunlight_absorbed_by_an_opaque_piece_percent": 47, "daylight_through_a_10_nm_film_percent": 26, "width_of_hyperbolic_range_eV": 0.0, "absorption_of_a_small_sphere_in_water_um2_per_um3": {"400 to 700 nm": 14, "700 to 1350 nm": 5.3}, "mean_interband_ε2_from_800_to_2500_nm": 30}, "ground_state": {"method": "r²SCAN", "program": "dft", "energy_above_hull_meV_per_atom": 33, "magnetic_order": "none"}, "notes_on_the_results": {"notes": ["The free electrons' plasma energy is 3.04 eV (3.4 at 18° from c, 2.9 at 46° from a and 2.7 along b). The plasmon is given for light polarised in the direction in which the crystal conducts best. That polarisation's ε₁ first rises through zero at 0.74 eV, but with an ε₂ of 33 that is too damped to count as a plasmon. The lowest zero that is sharp, or has little loss, is the plasmon at 18.64 eV.", "For light polarised in the direction in which the crystal conducts best, the ε₂ of the transitions between bands is already over 1 at 0.3 eV, the lowest energy that is looked at, so no onset is given. A clear window, in which it stays under 1 just above the plasmon, is looked for only where the plasmon lies under 5 eV.", "At 633 nm, depending on the polarisation, the reflectance runs from 46 to 53%, a contrast of 7 points.", "The absorption of a small sphere of it in water has no strong, clear peak between 0.5 and 5 eV, but rises to 39 μm² per μm³ by 5 eV. The sphere's plasmon needs ε₁ near −3.5 and a small ε₂.", "From 4.93 eV to 6.24 eV, ε₁ is negative for one polarisation and positive for another, and that is the widest of several such stretches. But to count as hyperbolic it has to be larger in size than ε₂ in both, and no such range is 0.05 eV wide. Within that stretch it comes nearest at 5.94 eV, where ε is −1.5 + 10i along b and 1.8 + 13i at 25° from a."]}, "run_times": {"this_property": ["r²SCAN single point with independent-particle optics (10 atoms, 480 k-points, 64 empty bands, k·p interpolation between the k-points): 9.7 min on 16 vCPUs (AMD EPYC)."]}}